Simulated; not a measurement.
{"series": "Knocking atoms off Si(111), with one H on each top Si atom, then modified (added HCl: 4 in the cell, or 3.5 per nm²), along the normal", "what_changes": "the kicked atoms", "about": "These values are gathered from the members' own records, and the series may have further members that aren't given here. A pair of members is compared in the methods that have both. The methods disagree on it if two put it in opposite orders, each by more than any stated margin, and it's otherwise too close to tell if one is within that margin. Signs are counted likewise. A percentage is null where the mean size is within the margin. Agreement between methods doesn't show that they're right.", "quantities": [{"quantity": "the least kick that takes it off, in eV", "methods_and_checks": ["Molecular dynamics in r²SCAN in VASP, on few k-points, with each threshold found to within 3%. Where surfaces are compared, each has one site, chosen for its few bonds to the host, and beside a foreign atom if any is. It needn't be the easiest site. A group's atoms all get the same velocity, and the threshold for a recoil of just one of them could be quite different. A sample was searched again in other functionals. Three thresholds in r²SCAN were checked against electron-beam damage. A threshold's largest part is the energy to free an atom, which was checked by 24 elements' cohesive energies, without zero-point or spin–orbit terms. In r²SCAN those are a mean of 0.36 eV (6%) off, and the differences between elements 0.51 eV (25%), of which 94% have the right sign. The three thresholds meet the marks that were set beforehand, but those differences miss theirs, of 20%, so a comparison between elemental solids is rough."], "members": [{"member": "Cl from atom 68, with 1 bond to Si", "note": "Cl₃Si leaves.", "r²SCAN": 4.07, "PBEsol": 4.37, "RPBE": 3.35}, {"member": "H from atom 75, with 1 bond to Si", "r²SCAN": 4.24}, {"member": "SiCl₃ from atom 59, with 1 bond to Si", "r²SCAN": 3.77}, {"member": "SiH₃ from atom 50, with 1 bond to Si", "r²SCAN": 3.88}]}, {"quantity": "the frozen removal energy, in eV", "methods_and_checks": ["In VASP, on few k-points. The energy to take the kicked atoms far away with every atom frozen, theirs and the slab's, as single points on the r²SCAN structure. The slab and the free atoms are each neutral, and each the lowest that a few starting spins led to. The other methods start from r²SCAN's electronic states, and only rVV10 has long-range dispersion. Nothing relaxes, so it's more than a desorption energy. It can't be measured."], "members": [{"member": "Cl from atom 68, with 1 bond to Si", "r²SCAN": 4.39, "r²SCAN+rVV10": 4.49, "PBEsol": 4.66, "RPBE": 4.07, "HSE06": 4.38}, {"member": "H from atom 75, with 1 bond to Si", "r²SCAN": 3.83, "r²SCAN+rVV10": 3.84, "PBEsol": 3.86, "RPBE": 3.69, "HSE06": 3.81}, {"member": "SiCl₃ from atom 59, with 1 bond to Si", "r²SCAN": 2.79, "r²SCAN+rVV10": 3.15, "PBEsol": 2.9, "RPBE": 2.17, "HSE06": 2.71}, {"member": "SiH₃ from atom 50, with 1 bond to Si", "r²SCAN": 3.02, "r²SCAN+rVV10": 3.19, "PBEsol": 3.19, "RPBE": 2.7, "HSE06": 3.04}], "agreement": {"margin": 0.1, "all methods": {"on_each_member's_sign": {"agree": 4, "disagree": 0}, "on_each_pair's_order": {"agree": 5, "disagree": 0, "too_close_to_tell": 1}}, "r²SCAN+rVV10 against r²SCAN": {"on_each_member's_sign": {"agree": 4, "disagree": 0}, "on_each_pair's_order": {"agree": 5, "disagree": 0, "too_close_to_tell": 1}, "mean_difference": 0.16, "mean_absolute_difference_as_percent_of_the_mean_size": 4.6, "mean_absolute_difference_in_changes_between_members_as_percent_of_their_mean_size": 20.0}, "PBEsol against r²SCAN": {"on_each_member's_sign": {"agree": 4, "disagree": 0}, "on_each_pair's_order": {"agree": 6, "disagree": 0}, "mean_difference": 0.145, "mean_absolute_difference_as_percent_of_the_mean_size": 4.1, "mean_absolute_difference_in_changes_between_members_as_percent_of_their_mean_size": 13.9}, "RPBE against r²SCAN": {"on_each_member's_sign": {"agree": 4, "disagree": 0}, "on_each_pair's_order": {"agree": 6, "disagree": 0}, "mean_difference": -0.35, "mean_absolute_difference_as_percent_of_the_mean_size": 10.0, "mean_absolute_difference_in_changes_between_members_as_percent_of_their_mean_size": 25.7}, "HSE06 against r²SCAN": {"on_each_member's_sign": {"agree": 4, "disagree": 0}, "on_each_pair's_order": {"agree": 6, "disagree": 0}, "mean_difference": -0.0225, "mean_absolute_difference_as_percent_of_the_mean_size": 0.9, "mean_absolute_difference_in_changes_between_members_as_percent_of_their_mean_size": 5.5}}}]}